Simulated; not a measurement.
{"formula": "Sr5Ru2N7", "space_group": "P-1", "property": "electric field gradients and quadrupole couplings", "method": {"name": "r²SCAN", "program": "dft", "known_error": "In our tests on 74 crystals, none a known magnet or with a U, 83 quadrupole couplings lay typically 10% from the measured ones, but small ones can be far off, and in four salts with nearly degenerate d orbitals Fe's Mössbauer splittings were mostly 1.6 to 3 times too large."}, "notes": ["The gradients are for atoms at rest. Vzz is the tensor's principal value of largest size. A coupling is the size of eQVzz/h, for the isotope's tabulated quadrupole moment Q (Stone, IAEA, INDC(NDS)-0833, 2021). A site's number counts its element's sites in the structure's order.", "The gradients are those of the magnetic state, whose order, uneven filling of the orbitals or slight distortion can give a site a gradient or an asymmetry that the structure's symmetry forbids. Where it makes a site's atoms differ, the largest is given. An NQR line leaves out the hyperfine field of that order, which would split it.", "The remaining notes are on the crystal's structure and ground state.", "r²SCAN can choose the wrong magnetic order, or give one to a crystal that really has none."], "caution": "Some of these results are doubtful; see the notes after them.", "structure": {"cell": {"a": 6.425, "b": 9.229, "c": 9.117, "alpha": 114.58, "beta": 98.93, "gamma": 90.34}, "sites": [["Sr", "2i", 0.1004, 0.2094, 0.0905], ["Sr", "2i", 0.202, 0.4144, 0.8509], ["Sr", "2i", 0.2293, 0.0044, 0.4204], ["Sr", "2i", 0.3595, 0.5901, 0.3339], ["Sr", "2i", 0.3893, 0.8501, 0.7667], ["Ru", "2i", 0.0834, 0.3446, 0.4747], ["Ru", "2i", 0.3838, 0.778, 0.0855], ["N", "2i", 0.0468, 0.5474, 0.6546], ["N", "2i", 0.084, 0.8141, 0.5244], ["N", "2i", 0.1442, 0.6725, 0.0994], ["N", "2i", 0.2673, 0.9481, 0.0485], ["N", "2i", 0.3407, 0.2898, 0.4137], ["N", "2i", 0.4471, 0.1514, 0.7121], ["N", "2i", 0.4712, 0.3486, 0.0774]], "relaxed_in": "r²SCAN", "starting_structure": "a guess, made by putting other elements into another crystal's structure, and relaxing or resizing it with learned potentials"}, "values": {"sites": {"Sr1": {"Vzz_1e21_V_per_m2": 7.49, "asymmetry": 0.92, "isotope": "87Sr", "quadrupole_coupling_size_MHz": 55.2, "highest_NQR_line_MHz": 8.54}, "Sr2": {"Vzz_1e21_V_per_m2": -2.08, "asymmetry": 0.9, "isotope": "87Sr", "quadrupole_coupling_size_MHz": 15.3, "highest_NQR_line_MHz": 2.38}, "Sr3": {"Vzz_1e21_V_per_m2": 5.59, "asymmetry": 0.46, "isotope": "87Sr", "quadrupole_coupling_size_MHz": 41.2, "highest_NQR_line_MHz": 6.75}, "Sr4": {"Vzz_1e21_V_per_m2": -4.56, "asymmetry": 0.72, "isotope": "87Sr", "quadrupole_coupling_size_MHz": 33.6, "highest_NQR_line_MHz": 5.36}, "Sr5": {"Vzz_1e21_V_per_m2": 6.06, "asymmetry": 0.76, "isotope": "87Sr", "quadrupole_coupling_size_MHz": 44.7, "highest_NQR_line_MHz": 7.09}, "Ru1": {"Vzz_1e21_V_per_m2": 10.1, "asymmetry": 0.24, "isotope": "101Ru", "quadrupole_coupling_size_MHz": 112, "highest_NQR_line_MHz": 33.2}, "Ru2": {"Vzz_1e21_V_per_m2": -1.82, "asymmetry": 0.99, "isotope": "101Ru", "quadrupole_coupling_size_MHz": 20.3, "highest_NQR_line_MHz": 5.37}, "N1": {"Vzz_1e21_V_per_m2": 2.29, "asymmetry": 0.8, "Vzz_axis": "at 36° to its shortest bond (to Ru)", "isotope": "14N", "quadrupole_coupling_size_MHz": 1.13, "highest_NQR_line_MHz": 1.08}, "N2": {"Vzz_1e21_V_per_m2": 1.5, "asymmetry": 0.95, "Vzz_axis": "at 58° to its shortest bond (to Ru)", "isotope": "14N", "quadrupole_coupling_size_MHz": 0.743, "highest_NQR_line_MHz": 0.734}, "N3": {"Vzz_1e21_V_per_m2": 2.79, "asymmetry": 0.24, "Vzz_axis": "towards a neighbouring Ru", "isotope": "14N", "quadrupole_coupling_size_MHz": 1.38, "highest_NQR_line_MHz": 1.12}, "N4": {"Vzz_1e21_V_per_m2": 3.02, "asymmetry": 0.48, "Vzz_axis": "towards a neighbouring Ru", "isotope": "14N", "quadrupole_coupling_size_MHz": 1.49, "highest_NQR_line_MHz": 1.3}, "N5": {"Vzz_1e21_V_per_m2": 1.11, "asymmetry": 0.12, "Vzz_axis": "at 31° to its shortest bond (to Ru)", "isotope": "14N", "quadrupole_coupling_size_MHz": 0.547, "highest_NQR_line_MHz": 0.427}, "N6": {"Vzz_1e21_V_per_m2": 1.81, "asymmetry": 0.5, "Vzz_axis": "at 12° to its shortest bond (to Ru)", "isotope": "14N", "quadrupole_coupling_size_MHz": 0.894, "highest_NQR_line_MHz": 0.783}, "N7": {"Vzz_1e21_V_per_m2": 2.23, "asymmetry": 0.23, "Vzz_axis": "towards a neighbouring Ru", "isotope": "14N", "quadrupole_coupling_size_MHz": 1.1, "highest_NQR_line_MHz": 0.89}}}, "ground_state": {"method": "r²SCAN", "program": "dft", "energy_above_hull_meV_per_atom": 0, "magnetic_order": "antiferromagnetic"}, "notes_on_the_results": {"notes": ["By Löwdin's projections, N1's p orbital along the axis of Vzz holds 1.25 electrons, and the two across it 1.39 each on average; N3's p orbital along the axis of Vzz holds 1.24 electrons, and the two across it 1.42 each on average; N4's p orbital along the axis of Vzz holds 1.25 electrons, and the two across it 1.43 each on average. These counts move charge from anions to cations, so they compare only between sites with like neighbours, and to about 0.03 electron. In our tests an imbalance of under 0.2 electron followed the gradient poorly.", "Where the asymmetry is near 1, Vzz's sign and axis say little.", "The remaining notes are on the crystal's structure and ground state.", "Without a U, the gap in r²SCAN of a compound with moments on an open d shell can be several times too narrow.", "The ground state leaves out spin–orbit coupling, which is strong on Ru, and can change or remove the moments, and with them the order and any gap."]}, "run_times": {"this_property": ["r²SCAN single point with electric field gradients (56 atoms, 40 k-points, spin-polarised): 3.1 min on 16 vCPUs (AMD EPYC).", "r²SCAN single point (56 atoms, 40 k-points, spin-polarised): 4.9 min on 16 vCPUs (AMD EPYC).", "Together these used 2.1 vCPU-hours."]}}